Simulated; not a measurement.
{"formula": "Ag2MgMnO4", "space_group": "P2/m", "property": "refractive index and optical absorption", "method": {"name": "r²SCAN+U by independent particles, moved to HSE06's gap, without excitons, local fields, phonons or spin–orbit coupling", "program": "dft", "known_error": "We have no test on magnets, and in our tests on 54 other crystals with direct gaps over 1.2 eV, it missed the refractive index measured below the gap by 3% on average."}, "notes": ["In a magnet one shift for all transitions is crude, and those within an ion's own shell, which colour many such crystals, are missing.", "The onsets share the error of HSE06's gap. In our tests on 44 magnetic insulators of 3d metals, HSE06 missed the measured gap, mostly an edge of absorption, by 0.7 eV on average, and was usually too wide.", "The remaining notes are on the crystal's structure and ground state.", "In our tests on oxides, the gap in r²SCAN with a U missed measured ones by 0.5 eV on average, and was about as often too wide as too narrow.", "r²SCAN+U can choose the wrong magnetic order, or give one to a crystal that really has none."], "values": {"refractive_index_at_long_wavelengths": 2.56, "electronic_permittivity": 6.57, "refractive_index_at_589_nm": 2.92, "refractive_index_at_589_nm_by_polarisation": {"at 7° from c": 2.81, "nearly perpendicular to the bc plane": 2.91, "along b": 3.02}, "birefringence_at_long_wavelengths": 0.112, "birefringence_at_589_nm": 0.206, "abbe_number": null, "onset_of_direct_absorption_at_1_per_μm_eV": 2.25, "onset_above_band_gap_eV": 0.56, "onset_of_direct_absorption_at_10_per_μm_eV": 2.36, "direct_absorption_at_589_nm_per_μm": 0, "efficiency_of_an_ideal_solar_cell_0.5_μm_thick_by_direct_absorption_percent": 12.2}, "structure": {"cell": {"a": 5.199, "b": 2.969, "c": 6.406, "beta": 106.51}, "sites": [["Ag", "1a", 0, 0, 0], ["Ag", "1e", 0.5, 0.5, 0], ["Mg", "1f", 0, 0.5, 0.5], ["Mn", "1g", 0.5, 0, 0.5], ["O", "2m", 0.1333, 0, 0.338], ["O", "2n", 0.4085, 0.5, 0.661]], "relaxed_in": "r²SCAN+U (U = 1.7 eV on Mn)", "starting_structure": "a calculated one, made by putting other elements into a structure from the Materials Project or the Crystallography Open Database and relaxing it with the learned potential PET-OMat"}, "ground_state": {"method": "r²SCAN+U", "program": "dft", "energy_above_hull_meV_per_atom": 0, "magnetic_order": "antiferromagnetic"}, "notes_on_the_results": {"notes": ["Every transition is moved up by 0.95 eV, which makes the least direct gap 2.24 eV, as in HSE06. The band gap in HSE06 is 1.69 eV, and without phonons nothing is absorbed between the two.", "The transition across r²SCAN+U's least direct gap is weak: its Kane energy 2|p|²/m is 0.05 eV, as a mean over polarisations. No transition at that point up to 3.0 eV higher has a mean Kane energy of 1 eV.", "The polarisations' onsets lie close together: their spread, from where one reaches 1 per μm to where all do, is 0.02 eV.", "Up to 9 eV, the mean ε₂, smoothed, has peaks of 2.6 at 2.5 eV and 10 at 5.1 eV.", "The mean index doesn't rise from 656 nm to 486, where it is 2.80 and 2.72, so it has no Abbe number.", "Sunlight (AM1.5G) offers 22.8 mA/cm² above the band gap of 1.69 eV, of which a film 500 nm thick on a mirror, with no reflection at its front, absorbs 9.7 by direct transitions. With only the radiative loss of a perfect absorber with that gap, a film's efficiency would be 12.2%. With so indirect a gap a real film also absorbs with a phonon's help, as silicon does, and could be far more efficient."]}, "run_times": {"this_property": ["HSE06 single point with band energies (16 atoms, 40 k-points, bands at 9 k-points, spin-polarised): 59 s on 16 vCPUs (AMD EPYC).", "r²SCAN+U single point with independent-particle optics, 2 runs (16 atoms, 192 k-points, spin-polarised): 32 s (1 k-point for the optics, 31 empty bands) and 9.0 min (54 empty bands) on 16 vCPUs (AMD EPYC).", "Together these used 2.8 vCPU-hours."]}}